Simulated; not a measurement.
{"formula": "Ba3SrTi4O12", "space_group": "I4mm", "property": "electric field gradients and quadrupole couplings", "method": {"name": "r²SCAN", "program": "dft", "known_error": "In our tests on 74 crystals, 83 quadrupole couplings of various elements lay typically 10% from the measured ones, and within 25% four times in five, though small ones can be far off."}, "notes": ["The gradients are for atoms at rest. Vzz is the tensor's principal value of largest size. A coupling is the size of eQVzz/h, for the isotope's tabulated quadrupole moment Q (Stone, IAEA, INDC(NDS)-0833, 2021). A site's number counts its element's sites in the structure's order.", "The remaining notes are on the crystal's structure and ground state.", "The gap in r²SCAN is typically 20 to 30% too narrow, by our tests."], "values": {"sites": {"Ba1": {"Vzz_1e21_V_per_m2": -3.22, "asymmetry": 0.0, "isotope": "137Ba", "quadrupole_coupling_size_MHz": 18.4, "highest_NQR_line_MHz": 9.18}, "Ba2": {"Vzz_1e21_V_per_m2": -1.28, "asymmetry": 0.59, "isotope": "137Ba", "quadrupole_coupling_size_MHz": 7.32, "highest_NQR_line_MHz": 3.87}, "Sr": {"Vzz_1e21_V_per_m2": 0.36, "asymmetry": 0.0, "isotope": "87Sr", "quadrupole_coupling_size_MHz": 2.67, "highest_NQR_line_MHz": 0.445}, "Ti": {"Vzz_1e21_V_per_m2": 1.55, "asymmetry": 0.24, "Vzz_axis": "towards a neighbouring O", "isotope": "49Ti", "quadrupole_coupling_size_MHz": 9.27, "highest_NQR_line_MHz": 1.97}, "O1": {"Vzz_1e21_V_per_m2": 1.81, "asymmetry": 0.29, "isotope": "17O", "quadrupole_coupling_size_MHz": 1.12, "highest_NQR_line_MHz": 0.33}, "O2": {"Vzz_1e21_V_per_m2": 2.75, "asymmetry": 0.3, "isotope": "17O", "quadrupole_coupling_size_MHz": 1.7, "highest_NQR_line_MHz": 0.503}, "O3": {"Vzz_1e21_V_per_m2": 2.67, "asymmetry": 0.14, "isotope": "17O", "quadrupole_coupling_size_MHz": 1.65, "highest_NQR_line_MHz": 0.494}}}, "structure": {"cell": {"a": 7.912, "c": 8.123}, "sites": [["Ba", "2a", 0, 0, 0], ["Ba", "4b", 0, 0.5, 0.0006], ["Sr", "2a", 0, 0, 0.5089], ["Ti", "8c", 0.2492, 0.2492, 0.2591], ["O", "8c", 0.2466, 0.2466, 0.4848], ["O", "8d", 0.2476, 0, 0.7399], ["O", "8d", 0.2492, 0, 0.2408]], "relaxed_in": "r²SCAN", "starting_structure": "an ordered model of a disordered alloy, made by putting other elements into a structure from the Materials Project or the Crystallography Open Database and relaxing it with the learned potential PET-OMat"}, "ground_state": {"method": "r²SCAN", "program": "dft", "energy_above_hull_meV_per_atom": 6, "magnetic_order": "none"}, "run_times": {"this_property": ["r²SCAN single point with electric field gradients (20 atoms, 192 k-points): 25 s on 4 vCPUs (AMD EPYC)."]}}